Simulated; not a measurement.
{"formula": "Ba6RhPd", "space_group": "C2/m", "property": "electric field gradients and quadrupole couplings", "method": {"name": "r²SCAN+rVV10", "program": "our DFT code", "known_error": "In our tests on 74 crystals, 83 quadrupole couplings of various elements lay typically 10% from the measured ones, and within 25% four times in five, though small ones can be far off."}, "notes": ["The gradients are for atoms at rest. Vzz is the tensor's principal value of largest size. A coupling is the size of eQVzz/h, for the isotope's tabulated quadrupole moment Q (Stone, IAEA, INDC(NDS)-0833, 2021). A site's number counts its element's sites in the structure's order.", "The gradient at Pd is what is left of large parts that cancel. In our repeats of gradients over 0.3 × 10²¹ V/m² that passed our other checks, our DFT code's and VASP's sizes differed by over a quarter at 3 of 36 sites of Pd and 12 of 55 of Pt."], "caution": "Some of these results are doubtful; see the notes after them.", "values": {"sites": {"Ba1": {"Vzz_1e21_V_per_m2": -8.5, "asymmetry": 0.13, "Vzz_axis": "along its bonds to Pd and Rh", "isotope": "137Ba", "quadrupole_coupling_size_MHz": 48.5, "highest_NQR_line_MHz": 24.3}, "Ba2": {"Vzz_1e21_V_per_m2": -3.76, "asymmetry": 0.85, "Vzz_axis": "at 57° to its shortest bond (to Rh)", "isotope": "137Ba", "quadrupole_coupling_size_MHz": 21.4, "highest_NQR_line_MHz": 11.9}, "Rh": {"Vzz_1e21_V_per_m2": -0.37, "asymmetry": 0.94}, "Pd": {"Vzz_1e21_V_per_m2": 1.85, "asymmetry": 0.16, "isotope": "105Pd", "quadrupole_coupling_size_MHz": 29.5, "highest_NQR_line_MHz": 8.8}}}, "structure": {"cell": {"a": 7.733, "b": 13.521, "c": 7.723, "beta": 107.87}, "sites": [["Ba", "4i", 0.2482, 0, 0.7585], ["Ba", "8j", 0.2396, 0.1554, 0.246], ["Rh", "2a", 0, 0, 0], ["Pd", "2d", 0, 0.5, 0.5]], "relaxed_in": "r²SCAN+rVV10", "starting_structure": "a calculated one from the Open Quantum Materials Database"}, "ground_state": {"method": "r²SCAN+rVV10", "program": "our DFT code", "energy_above_hull_meV_per_atom": 7, "magnetic_order": "none"}, "notes_on_the_results": {"notes": ["At Rh and Pd, a coarser mesh of k-points may change the gradient by up to a quarter, or by 0.04 × 10²¹ V/m² where it is small.", "Where the asymmetry is near 1, Vzz's sign and axis say little."]}, "run_times": {"this_property": ["Our DFT code, r²SCAN+rVV10 single point with electric field gradients, 2 runs (8 atoms): 28 s (525 k-points) and 42 s (972 k-points) on 16 vCPUs (AMD EPYC)."]}}